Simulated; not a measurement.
{"formula": "La3Rh4Sn4", "space_group": "I-43m", "property": "magnetic ground state among collinear orders", "method": {"name": "r²SCAN", "program": "dft", "known_error": "On metals with no moment on V to Ni or in an f shell in our tests, it told rightly whether a magnet has a net moment or is an antiferromagnet in 4 of 7, gave moments to 7 of 18 that have no magnetic order, and made weak magnets' moments several times too large. Its competing phases and elements may have used any of our builds. Put on one zero, their energies agreed within 0.13 meV per atom in nine of ten, but about one magnetic run in fifty ended in another state."}, "notes": ["The moments are spins alone, and a site's is that within a sphere whose radius is about 0.4 of its atom's shortest bond.", "The values with spin–orbit coupling rest on a further run, with no atom moved and the spins started along c. All the others leave it out.", "The polarisation is averaged over about 0.1 eV."], "caution": "Some of these results are doubtful; see the notes after them.", "values": {"magnetic_order": "ferromagnetic", "kind_of_order_is_decided_in_this_method": true, "net_moment_μB_per_formula_unit": 1.12, "magnetisation_T": 0.05, "site_moments_μB": {"La": 0.11, "Rh": 0.12}, "spin_polarisation_at_fermi_level_percent": 71, "with_spin_orbit": {"net_spin_moment_μB_per_formula_unit": 1.11}, "without_it_on_the_same_k_points": {"net_spin_moment_μB_per_formula_unit": 1.13}, "list_of_orders": [{"order": "parallel spins", "energy_meV_per_magnetic_atom": 0}, {"order": "no moments", "energy_meV_per_magnetic_atom": 9.9}]}, "structure": {"cell": {"a": 8.053}, "sites": [["La", "6b", 0, 0.5, 0.5], ["Rh", "8c", 0.1245, 0.1245, 0.1245], ["Sn", "8c", 0.3059, 0.3059, 0.3059]], "relaxed_in": "r²SCAN", "starting_structure": "a guess, made by putting other elements into a structure that a learned potential had relaxed, and scaling its cell"}, "ground_state": {"method": "r²SCAN", "program": "dft", "energy_above_hull_meV_per_atom": 119}, "notes_on_the_results": {"notes": ["By their coarse meshes of k-points, the list's energies can be several meV off.", "Another structure of this formula, one from Alexandria in space group Immm, lies 75 meV per atom below the crystal.", "DFT often gives a metal weak moments that the real one lacks, so this one's may not be real.", "This is the lowest state found from five collinear starts. The list's distances and energies, per La or Rh atom, are from rougher runs with fewer k-points, on the structure relaxed from parallel spins. With the full k-points, and relaxed only where that promised a gain, the best other state lies 9.2 meV per La or Rh atom higher."]}}